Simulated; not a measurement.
{"formula": "CuFe2S3", "space_group": "Pnma", "property": "relaxed structure and ground state", "method": {"name": "r²SCAN0", "program": "dft", "in_general": "The crystal is relaxed with density functional theory in a plane-wave PAW code, using r²SCAN0, a hybrid of r²SCAN with a quarter of exact exchange, with spin. DFT starts from a learned potential's guess (PET-MAD or PET-OMat) where that lies near the starting structure, and from the starting structure too where the guess goes far. A few collinear magnetic orders are tried wherever a moment survives, and the relaxation keeps the starting symmetry unless such an order lowers it. All this is at 0 K, for perfectly ordered crystals, without zero-point energy, spin–orbit coupling, a Hubbard U or long-range dispersion forces. Here r²SCAN relaxes each crystal first and searches its magnetic orders. r²SCAN0 then relaxes it again on a coarser k-mesh, and its energy is corrected to the usual mesh by the change that r²SCAN shows between the two. In HSE06, where we tested it, that leaves an error of about 2 meV per atom in an insulator, and up to 20 in a metal. Where both functionals give a crystal no moments and a gap of over 0.15 eV, and r²SCAN shows that the coarser mesh displaces its structure, that is corrected in the same way."}, "caution": "Some of these results are doubtful; see the notes after them.", "structure": {"cell": {"a": 6.289, "b": 11.231, "c": 6.545}, "sites": [["Cu", "4c", 0.1274, 0.25, 0.0867], ["Fe", "8d", 0.1386, 0.0861, 0.5818], ["S", "4c", 0.2629, 0.25, 0.4138], ["S", "8d", 0.2296, 0.5862, 0.4116]], "relaxed_in": "r²SCAN0", "starting_structure": "a measured one from the Crystallography Open Database", "before_relaxation": {"space_group": "Pnma", "cell": {"a": 6.22, "b": 11.1, "c": 6.46}, "sites": [["Cu", "4c", 0.1227, 0.25, 0.0836], ["Fe", "8d", 0.1366, 0.0871, 0.5852], ["S", "4c", 0.2577, 0.25, 0.4143], ["S", "8d", 0.233, 0.5846, 0.4116]]}}, "values": {"volume_Å3_per_atom": 19.26, "density_g_per_cm3": 3.9, "formation_energy_eV_per_atom": -0.793, "band_gap_eV": 2.86, "least_direct_gap_eV": 2.9, "magnetic_order": "antiferromagnetic", "net_spin_moment_μB_per_formula_unit": 0.0, "largest_atomic_spin_moment_μB": 3.67}, "measured": ["Measured at an unlisted temperature: a = 6.220 Å, b = 11.100 Å and c = 6.460 Å (McCammon et al., American Mineralogist 77, 937, 1992; COD 9001495). The relaxed volume is 3.6% larger. In the measured cell, the relaxed fractional coordinates put every atom within 0.04 Å of its measured place."], "notes_on_the_results": {"notes": ["Relaxed CuFe₂S₃: space group Pnma, 24 atoms in the primitive cell, 19.26 Å³ per atom, 3.90 g/cm³", "Neighbours: Cu has 4 S (1 at 2.29, 1 at 2.30 and 2 at 2.35 Å) [CuS₄ tetrahedron, angles 103 to 113°]. Fe has 4 S (1 at 2.28, 2 at 2.31 and 1 at 2.32 Å) and 1 Fe at 2.81 Å [FeS₄ tetrahedron, angles 105 to 111°]. S1 has 2 Fe at 2.28 Å and 2 Cu at 2.29 and 2.30 Å. S2 has 3 Fe (2 at 2.31 and 1 at 2.32 Å) and 1 Cu at 2.35 Å. The shortest Cu–Fe distance is 3.73 Å and Cu–Cu 3.80 Å.", "Formation energy: −0.793 eV per atom, from fcc Cu (space group Fm-3m), ferromagnetic bcc Fe (space group Im-3m) and orthorhombic S₈ (space group Fddd).", "Magnetism: antiferromagnetic, with no net moment. Spins are parallel out to 2.81 Å, and opposed in all of the Fe–Fe pairs at 3.68 Å and in all at 3.84 Å. The moments within atomic spheres, whose radii are about 0.4 of each atom's shortest bond and so grow with it, are Fe ±3.67, S2 ±0.08 μB. r²SCAN searched the magnetic orders from 36 collinear starts, and its best with opposed spins was then relaxed in r²SCAN0, as were parallel spins. In r²SCAN0 it lies 201 meV per Fe below them. In r²SCAN itself, the best order with opposed spins lies 380 meV per Fe below parallel spins. The parallel state has little or no gap there.", "r²SCAN had relaxed the crystal to 18.38 Å³ per atom.", "In our tests HSE06 gave gaps of over 1 eV to several magnetic chalcogenides of V to Ni that may really be metals. So this one's gap may be false too, and its energy and structure are less sure than usual.", "Band gap (r²SCAN0): 2.86 eV, indirect, from the zone-boundary point k = (0, 0.5, 0.5) to a point near k = (0.5, 0.5, 0.17). The least direct gap is 2.90 eV, at the zone-boundary point k = (0, 0.5, 0.5). On this structure r²SCAN's gap is 0.84 eV, and direct. Here k is in the reciprocal axes of the conventional cell."], "on_the_method": {"caveats": ["In our tests HSE06 gave gaps of over 1 eV to several magnetic chalcogenides of V to Ni that may really be metals. So this one's gap may be false too, and its energy and structure are less sure than usual."]}}, "run_times": {"this_calculation": ["r²SCAN single point, 4 runs (24 atoms): from 24 s (18 k-points, spin-polarised) to 29 s (24 k-points, spin-polarised) on 4 vCPUs (AMD EPYC), summing to 1.8 min.", "r²SCAN single point, 38 runs (spin-polarised): from 17 s (24 atoms, 90 k-points) to 2.7 min (24 atoms, 72 k-points, light settings) on 16 vCPUs, summing to 40 min.", "r²SCAN relaxation, 3 runs (24 atoms, spin-polarised): from 26 s (48 k-points, 5 steps) to 41 s (48 k-points, 6 steps) on 16 vCPUs (AMD EPYC), summing to 98 s.", "r²SCAN single point, 3 runs (24 atoms, 72 k-points, spin-polarised, light settings): 57 s to 1.8 min each on 16 vCPUs, summing to 3.7 min.", "r²SCAN0 single point, 3 runs (24 atoms, 18 k-points, spin-polarised): 2.1 to 3.5 min each on 16 vCPUs (Intel Xeon), summing to 8.8 min.", "PBEsol+U single point, 3 runs (24 atoms, 8 k-points, spin-polarised): 10 to 17 s each on 4 vCPUs (AMD EPYC), summing to 39 s.", "r²SCAN0 single point, 2 runs (24 atoms, 18 k-points, spin-polarised): 18 to 22 min each on 16 vCPUs (Intel Xeon).", "PBEsol+U search for the lowest filling of the orbitals (24 atoms, 8 k-points, spin-polarised, light settings): 1.7 min on 4 vCPUs (AMD EPYC).", "r²SCAN0 relaxation, 2 runs (24 atoms, 18 k-points, spin-polarised, 5 steps): 5.1 to 5.9 min each on 16 vCPUs.", "r²SCAN single point with band energies, 3 runs (24 atoms, 90 k-points, spin-polarised): from 29 s (bands at 11 k-points) to 43 s (bands at 103 k-points) on 16 vCPUs (AMD EPYC), summing to 1.7 min.", "r²SCAN0 single point with band energies (24 atoms, 18 k-points, bands at 4 k-points, spin-polarised): 1.7 min on 16 vCPUs (AMD EPYC).", "Together these used 29 vCPU-hours."]}}